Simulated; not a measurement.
{"formula": "Fe6CoPt", "space_group": "R-3m", "property": "Bader charges", "method": {"name": "r²SCAN, with Bader's analysis of the density", "program": "our DFT code", "known_error": "In our tests on over 100 crystals, our DFT code's and VASP's mean charges of an element differed by 0.01 e in the median, and by about 0.3 e at most, in perchlorates, where our DFT code's match a calculation with all the electrons."}, "notes": ["Sites are numbered by element in the order of the structure's list, and are given only where an element's atoms differ by 0.05 e or more.", "A Bader charge is not an oxidation state: in a salt it's usually smaller, and in an alloy it also counts how the atoms share the space.", "Our own script averages the atoms' charges, and gives any maximum of the density on a bond between two like atoms of a non-metal or metalloid to those atoms.", "Electrons between the atoms, as in an electride, count as an atom's unless the density has a maximum there.", "The values leave out spin–orbit coupling.", "The remaining notes are on the crystal's structure and ground state.", "r²SCAN puts the magnetic metals Cr, Fe and Co too low in energy beside many of their compounds, so one that has been made can seem unstable, most of all where that element is among its competing phases.", "r²SCAN can give a metal moments that are too large, or that the real one lacks, and can choose the wrong order."], "values": {"mean_charges_e": {"Fe": 0.26, "Co": -0.25, "Pt": -1.29}, "charges_of_unlike_sites_e": {"Fe1": 0.41, "Fe2": 0.1, "Fe3": 0.26}, "mean_basin_volumes_Å3": {"Fe": 11.1, "Co": 12.3, "Pt": 18.9}}, "structure": {"cell": {"a": 4.105, "c": 20.119}, "sites": [["Fe", "6c", 0, 0, 0.1207], ["Fe", "6c", 0, 0, 0.2505], ["Fe", "6c", 0, 0, 0.3714], ["Co", "3a", 0, 0, 0], ["Pt", "3b", 0, 0, 0.5]], "relaxed_in": "r²SCAN", "starting_structure": "a calculated one from the Alexandria database"}, "ground_state": {"method": "r²SCAN", "program": "our DFT code", "energy_above_hull_meV_per_atom": 17, "magnetic_order": "ferromagnetic"}, "run_times": {"this_property": ["Our DFT code, r²SCAN single point with Bader charges (8 atoms, 864 k-points, spin-polarised): 2.2 min on 4 vCPUs (Intel Xeon)."]}}